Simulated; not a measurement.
{"formula": "ScZrNi4Al2", "space_group": "P-6m2", "property": "surface energy and work function", "of": {"face": "(1 0 -1 0)", "terminations": ["half a plane of Al, with ScNi2 at 1.17 Å beneath it as cut", "half a plane of Al, with ZrNi2 at 1.17 Å beneath it as cut"]}, "method": {"name": "r²SCAN on a slab", "program": "dft", "known_error": "In our r²SCAN tests, work functions were 0.2 eV too low on average and up to 0.7 (37 faces of 16 crystals), and five elements' mean surface energies within 21% of measurement; compounds' are untested."}, "notes": ["The slab has no spin, so any moment that Ni would take up at the face is left out.", "The surface stress is rough: in our test on one face of a metal, it went from 0.8 to 1.9 N/m with the mesh and the thickness.", "The cut leaves half of one plane on each side, and a face that ends in a whole plane can have very different values.", "The cut breaks 18.3 Ni–Al (2.43 to 2.45 Å), 9.2 Sc–Al (3.07 Å), 9.2 Zr–Al (3.11 Å), 6.1 Ni–Ni (2.70 Å), 6.1 Sc–Ni (2.71 Å) and 6.1 Zr–Ni (2.70 Å) bonds per nm², for the two new faces together.", "The slab's two sides differ, so its energy and stress are their means, and any pair of numbers is in the order of the terminations.", "The slab is bare and stoichiometric. A learned potential (PET-OMat) chose its cut and starting positions, from which r²SCAN relaxed it, with its middle held. A reconstruction may have been missed, and no other thickness was tried."], "values": {"mean_surface_energy_J_per_m2": 2.13, "work_function_eV": [3.88, 4.02], "mean_tensile_surface_stress_averaged_over_directions_N_per_m": 1.7, "outer_atoms_move_out_from_slab_middle_A": [{"Al": -0.14}, {"Al": -0.11}]}, "structure": {"cell": {"a": 4.062, "c": 8.07}, "sites": [["Sc", "1a", 0, 0, 0], ["Zr", "1d", "1/3", "2/3", 0.5], ["Ni", "2g", 0, 0, 0.3344], ["Ni", "2h", "1/3", "2/3", 0.1688], ["Al", "2i", "2/3", "1/3", 0.2463]], "relaxed_in": "r²SCAN", "starting_structure": "a calculated one from the Open Quantum Materials Database", "slab": {"atoms": 48, "thickness_A": 10.6, "surface_cell": {"a": 4.06, "b": 16.14, "gamma": 90.0}}}, "ground_state": {"method": "r²SCAN", "program": "dft", "energy_above_hull_meV_per_atom": 22, "magnetic_order": "none"}, "notes_on_the_results": {"notes": ["Another cut of this face gives 2.11 J/m², as the mean of its two sides."]}, "run_times": {"this_property": ["The learned potential PET-OMat, first guess at the structure, which DFT may not use (8 atoms): 10 s on 4 vCPUs (AMD EPYC).", "The learned potential PET-OMat, screening and relaxations of candidate slabs, 3 runs (at most 112 atoms): from 63 s (1 face) to 2.5 min (13 faces) on 16 vCPUs, summing to 5.1 min.", "r²SCAN relaxation in a fixed cell, 5 runs (cell with vacuum): from 11 s (16 atoms, 81 k-points, 4 steps) to 2.6 min (64 atoms, 20 k-points, 6 steps) on 16 vCPUs (AMD EPYC), summing to 5.0 min.", "r²SCAN single point, 7 runs: from 14 s (16 atoms, 196 k-points, cell with vacuum) to 8.0 min (64 atoms, 42 k-points, cell with vacuum) on 16 vCPUs, summing to 14 min.", "r²SCAN single point, 3 runs (8 atoms): from 36 s to 3.7 min (both of those: 1,764 k-points) on 4 vCPUs (Intel Xeon), summing to 6.3 min.", "Together these used 6.8 vCPU-hours.", "These runs were for 5 cuts of its faces together."]}}